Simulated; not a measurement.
{"series": "HCl splitting across the bonds of organosilicate glass (SiCOH) with CH₂ as a quarter of its bridges", "what_changes": "the bond", "about": "These values are gathered from the members' own records, and the series may have further members that aren't given here. A pair of members is compared in the methods that have both. The methods disagree on it if two put it in opposite orders, each by more than any stated margin, and it's otherwise too close to tell if one is within that margin. Signs are counted likewise. A percentage is null where the mean size is within the margin. Agreement between methods doesn't show that they're right.", "quantities": [{"quantity": "the lowest top over the free gas, in eV", "methods_and_checks": ["Plane-wave PAW DFT in VASP 6.6.1, at Γ, in periodic amorphous cells with no surface, which a learned potential quenched or annealed and DFT relaxed. The learned potential PET-MAD searched the bonds, and r²SCAN+rVV10 repeated a few. The other methods are single points at its structures. A molecule H–Y splits across a bond M–X, to give M–Y and X–H. It reacts, with no second one to help it, and energies have no zero-point term. A top is a path's highest saddle, and its barrier counts from the lowest minimum found before it, inside the film. A lowest value is among the few bonds that DFT repeated, and a typical one is a mean over about three near the potential's median. Energies over the free gas include the strain of making room in a cell of fixed volume, which a surface would spare, and which can outweigh the bonds' own energies in a dense film or for a large molecule. At a metal, Y usually ends among several cations, of which M is only one and needn't be the nearest, so a film's different bonds can give much the same products. In a silicate X may have no second Si, so that the reaction there cuts no bridge between two Si. These reactions missed our thin check against measurements: the lowest energies of reaction were about 1.1 eV (530%) too low, the measured ones lay between our lowest and typical ones, and one of three orders was wrong. In small molecules all four functionals put such tops about 0.2 eV (15%) under CCSD(T)'s, so their agreement doesn't bound the error. A typical value is also unsure by about 0.2 eV (11 to 27%), from the choice of bonds. In films with a metal, a harder search moved values by up to 0.4 eV (about half their size), and a large molecule's typical ones by far more."], "members": [{"member": "Si–C", "r²SCAN+rVV10": 1.07, "r²SCAN": 1.32, "rev-vdW-DF2": 1.06, "PBE0-D3(BJ)": 1.15}, {"member": "Si–O", "note": "M and X stay bonded.", "r²SCAN+rVV10": 0.83, "r²SCAN": 1.11, "rev-vdW-DF2": 0.78, "PBE0-D3(BJ)": 0.88}], "agreement": {"margin": 0.1, "all methods": {"on_each_member's_sign": {"agree": 2, "disagree": 0}, "on_each_pair's_order": {"agree": 1, "disagree": 0}}, "r²SCAN against r²SCAN+rVV10": {"on_each_member's_sign": {"agree": 2, "disagree": 0}, "on_each_pair's_order": {"agree": 1, "disagree": 0}, "mean_difference": 0.265, "mean_absolute_difference_as_percent_of_the_mean_size": 27.9, "mean_absolute_difference_in_changes_between_members_as_percent_of_their_mean_size": 12.5}, "rev-vdW-DF2 against r²SCAN+rVV10": {"on_each_member's_sign": {"agree": 2, "disagree": 0}, "on_each_pair's_order": {"agree": 1, "disagree": 0}, "mean_difference": -0.03, "mean_absolute_difference_as_percent_of_the_mean_size": 3.2, "mean_absolute_difference_in_changes_between_members_as_percent_of_their_mean_size": 16.7}, "PBE0-D3(BJ) against r²SCAN+rVV10": {"on_each_member's_sign": {"agree": 2, "disagree": 0}, "on_each_pair's_order": {"agree": 1, "disagree": 0}, "mean_difference": 0.065, "mean_absolute_difference_as_percent_of_the_mean_size": 6.8, "mean_absolute_difference_in_changes_between_members_as_percent_of_their_mean_size": 12.5}}}, {"quantity": "the barrier at the bond with the lowest top, in eV", "methods_and_checks": ["Plane-wave PAW DFT in VASP 6.6.1, at Γ, in periodic amorphous cells with no surface, which a learned potential quenched or annealed and DFT relaxed. The learned potential PET-MAD searched the bonds, and r²SCAN+rVV10 repeated a few. The other methods are single points at its structures. A molecule H–Y splits across a bond M–X, to give M–Y and X–H. It reacts, with no second one to help it, and energies have no zero-point term. A top is a path's highest saddle, and its barrier counts from the lowest minimum found before it, inside the film. A lowest value is among the few bonds that DFT repeated, and a typical one is a mean over about three near the potential's median. Energies over the free gas include the strain of making room in a cell of fixed volume, which a surface would spare, and which can outweigh the bonds' own energies in a dense film or for a large molecule. At a metal, Y usually ends among several cations, of which M is only one and needn't be the nearest, so a film's different bonds can give much the same products. In a silicate X may have no second Si, so that the reaction there cuts no bridge between two Si. These reactions missed our thin check against measurements: the lowest energies of reaction were about 1.1 eV (530%) too low, the measured ones lay between our lowest and typical ones, and one of three orders was wrong. In small molecules all four functionals put such tops about 0.2 eV (15%) under CCSD(T)'s, so their agreement doesn't bound the error. A typical value is also unsure by about 0.2 eV (11 to 27%), from the choice of bonds. In films with a metal, a harder search moved values by up to 0.4 eV (about half their size), and a large molecule's typical ones by far more."], "members": [{"member": "Si–C", "r²SCAN+rVV10": 1.39, "r²SCAN": 1.41, "rev-vdW-DF2": 1.32, "PBE0-D3(BJ)": 1.46}, {"member": "Si–O", "note": "M and X stay bonded.", "r²SCAN+rVV10": 1.31, "r²SCAN": 1.37, "rev-vdW-DF2": 1.26, "PBE0-D3(BJ)": 1.39}], "agreement": {"margin": 0.1, "all methods": {"on_each_member's_sign": {"agree": 2, "disagree": 0}, "on_each_pair's_order": {"agree": 0, "disagree": 0, "too_close_to_tell": 1}}, "r²SCAN against r²SCAN+rVV10": {"on_each_member's_sign": {"agree": 2, "disagree": 0}, "on_each_pair's_order": {"agree": 0, "disagree": 0, "too_close_to_tell": 1}, "mean_difference": 0.04, "mean_absolute_difference_as_percent_of_the_mean_size": 3.0, "mean_absolute_difference_in_changes_between_members_as_percent_of_their_mean_size": null}, "rev-vdW-DF2 against r²SCAN+rVV10": {"on_each_member's_sign": {"agree": 2, "disagree": 0}, "on_each_pair's_order": {"agree": 0, "disagree": 0, "too_close_to_tell": 1}, "mean_difference": -0.06, "mean_absolute_difference_as_percent_of_the_mean_size": 4.4, "mean_absolute_difference_in_changes_between_members_as_percent_of_their_mean_size": null}, "PBE0-D3(BJ) against r²SCAN+rVV10": {"on_each_member's_sign": {"agree": 2, "disagree": 0}, "on_each_pair's_order": {"agree": 0, "disagree": 0, "too_close_to_tell": 1}, "mean_difference": 0.075, "mean_absolute_difference_as_percent_of_the_mean_size": 5.6, "mean_absolute_difference_in_changes_between_members_as_percent_of_their_mean_size": null}}}, {"quantity": "the lowest energy of reaction, in eV", "methods_and_checks": ["Plane-wave PAW DFT in VASP 6.6.1, at Γ, in periodic amorphous cells with no surface, which a learned potential quenched or annealed and DFT relaxed. The learned potential PET-MAD searched the bonds, and r²SCAN+rVV10 repeated a few. The other methods are single points at its structures. A molecule H–Y splits across a bond M–X, to give M–Y and X–H. It reacts, with no second one to help it, and energies have no zero-point term. A top is a path's highest saddle, and its barrier counts from the lowest minimum found before it, inside the film. A lowest value is among the few bonds that DFT repeated, and a typical one is a mean over about three near the potential's median. Energies over the free gas include the strain of making room in a cell of fixed volume, which a surface would spare, and which can outweigh the bonds' own energies in a dense film or for a large molecule. At a metal, Y usually ends among several cations, of which M is only one and needn't be the nearest, so a film's different bonds can give much the same products. In a silicate X may have no second Si, so that the reaction there cuts no bridge between two Si. These reactions missed our thin check against measurements: the lowest energies of reaction were about 1.1 eV (530%) too low, the measured ones lay between our lowest and typical ones, and one of three orders was wrong. In small molecules all four functionals put such tops about 0.2 eV (15%) under CCSD(T)'s, so their agreement doesn't bound the error. A typical value is also unsure by about 0.2 eV (11 to 27%), from the choice of bonds. In films with a metal, a harder search moved values by up to 0.4 eV (about half their size), and a large molecule's typical ones by far more."], "members": [{"member": "Si–C", "r²SCAN+rVV10": -1.08, "r²SCAN": -0.85, "rev-vdW-DF2": -1.01, "PBE0-D3(BJ)": -1.11}, {"member": "Si–O", "r²SCAN+rVV10": 0.07, "r²SCAN": 0.27, "rev-vdW-DF2": 0.12, "PBE0-D3(BJ)": 0.0}], "agreement": {"margin": 0.1, "all methods": {"on_each_member's_sign": {"agree": 1, "disagree": 0, "too_close_to_tell": 1}, "on_each_pair's_order": {"agree": 1, "disagree": 0}}, "r²SCAN against r²SCAN+rVV10": {"on_each_member's_sign": {"agree": 1, "disagree": 0, "too_close_to_tell": 1}, "on_each_pair's_order": {"agree": 1, "disagree": 0}, "mean_difference": 0.215, "mean_absolute_difference_as_percent_of_the_mean_size": 37.4, "mean_absolute_difference_in_changes_between_members_as_percent_of_their_mean_size": 2.6}, "rev-vdW-DF2 against r²SCAN+rVV10": {"on_each_member's_sign": {"agree": 1, "disagree": 0, "too_close_to_tell": 1}, "on_each_pair's_order": {"agree": 1, "disagree": 0}, "mean_difference": 0.06, "mean_absolute_difference_as_percent_of_the_mean_size": 10.4, "mean_absolute_difference_in_changes_between_members_as_percent_of_their_mean_size": 1.7}, "PBE0-D3(BJ) against r²SCAN+rVV10": {"on_each_member's_sign": {"agree": 1, "disagree": 0, "too_close_to_tell": 1}, "on_each_pair's_order": {"agree": 1, "disagree": 0}, "mean_difference": -0.05, "mean_absolute_difference_as_percent_of_the_mean_size": 8.7, "mean_absolute_difference_in_changes_between_members_as_percent_of_their_mean_size": 3.5}}}, {"quantity": "a typical top over the free gas, in eV", "methods_and_checks": ["Plane-wave PAW DFT in VASP 6.6.1, at Γ, in periodic amorphous cells with no surface, which a learned potential quenched or annealed and DFT relaxed. The learned potential PET-MAD searched the bonds, and r²SCAN+rVV10 repeated a few. The other methods are single points at its structures. A molecule H–Y splits across a bond M–X, to give M–Y and X–H. It reacts, with no second one to help it, and energies have no zero-point term. A top is a path's highest saddle, and its barrier counts from the lowest minimum found before it, inside the film. A lowest value is among the few bonds that DFT repeated, and a typical one is a mean over about three near the potential's median. Energies over the free gas include the strain of making room in a cell of fixed volume, which a surface would spare, and which can outweigh the bonds' own energies in a dense film or for a large molecule. At a metal, Y usually ends among several cations, of which M is only one and needn't be the nearest, so a film's different bonds can give much the same products. In a silicate X may have no second Si, so that the reaction there cuts no bridge between two Si. These reactions missed our thin check against measurements: the lowest energies of reaction were about 1.1 eV (530%) too low, the measured ones lay between our lowest and typical ones, and one of three orders was wrong. In small molecules all four functionals put such tops about 0.2 eV (15%) under CCSD(T)'s, so their agreement doesn't bound the error. A typical value is also unsure by about 0.2 eV (11 to 27%), from the choice of bonds. In films with a metal, a harder search moved values by up to 0.4 eV (about half their size), and a large molecule's typical ones by far more."], "members": [{"member": "Si–C", "note": "It's over 3 bonds.", "r²SCAN+rVV10": 1.66, "r²SCAN": 1.91, "rev-vdW-DF2": 1.73, "PBE0-D3(BJ)": 1.7}, {"member": "Si–O", "note": "It's over 3 bonds. M and X stay bonded at 3 of them. A doubt at one of them: The path's stretches weren't all joined by saddles' own descents, so it may have a further hump. The path's own end is only 0.05 eV under its top, so the way on to the products' lowest form may pass higher.", "r²SCAN+rVV10": 1.58, "r²SCAN": 1.86, "rev-vdW-DF2": 1.54, "PBE0-D3(BJ)": 1.61}], "agreement": {"margin": 0.1, "all methods": {"on_each_member's_sign": {"agree": 2, "disagree": 0}, "on_each_pair's_order": {"agree": 0, "disagree": 0, "too_close_to_tell": 1}}, "r²SCAN against r²SCAN+rVV10": {"on_each_member's_sign": {"agree": 2, "disagree": 0}, "on_each_pair's_order": {"agree": 0, "disagree": 0, "too_close_to_tell": 1}, "mean_difference": 0.265, "mean_absolute_difference_as_percent_of_the_mean_size": 16.4, "mean_absolute_difference_in_changes_between_members_as_percent_of_their_mean_size": null}, "rev-vdW-DF2 against r²SCAN+rVV10": {"on_each_member's_sign": {"agree": 2, "disagree": 0}, "on_each_pair's_order": {"agree": 0, "disagree": 0, "too_close_to_tell": 1}, "mean_difference": 0.015, "mean_absolute_difference_as_percent_of_the_mean_size": 3.4, "mean_absolute_difference_in_changes_between_members_as_percent_of_their_mean_size": null}, "PBE0-D3(BJ) against r²SCAN+rVV10": {"on_each_member's_sign": {"agree": 2, "disagree": 0}, "on_each_pair's_order": {"agree": 0, "disagree": 0, "too_close_to_tell": 1}, "mean_difference": 0.035, "mean_absolute_difference_as_percent_of_the_mean_size": 2.2, "mean_absolute_difference_in_changes_between_members_as_percent_of_their_mean_size": null}}}, {"quantity": "a typical barrier, in eV", "methods_and_checks": ["Plane-wave PAW DFT in VASP 6.6.1, at Γ, in periodic amorphous cells with no surface, which a learned potential quenched or annealed and DFT relaxed. The learned potential PET-MAD searched the bonds, and r²SCAN+rVV10 repeated a few. The other methods are single points at its structures. A molecule H–Y splits across a bond M–X, to give M–Y and X–H. It reacts, with no second one to help it, and energies have no zero-point term. A top is a path's highest saddle, and its barrier counts from the lowest minimum found before it, inside the film. A lowest value is among the few bonds that DFT repeated, and a typical one is a mean over about three near the potential's median. Energies over the free gas include the strain of making room in a cell of fixed volume, which a surface would spare, and which can outweigh the bonds' own energies in a dense film or for a large molecule. At a metal, Y usually ends among several cations, of which M is only one and needn't be the nearest, so a film's different bonds can give much the same products. In a silicate X may have no second Si, so that the reaction there cuts no bridge between two Si. These reactions missed our thin check against measurements: the lowest energies of reaction were about 1.1 eV (530%) too low, the measured ones lay between our lowest and typical ones, and one of three orders was wrong. In small molecules all four functionals put such tops about 0.2 eV (15%) under CCSD(T)'s, so their agreement doesn't bound the error. A typical value is also unsure by about 0.2 eV (11 to 27%), from the choice of bonds. In films with a metal, a harder search moved values by up to 0.4 eV (about half their size), and a large molecule's typical ones by far more."], "members": [{"member": "Si–C", "note": "It's over 3 bonds.", "r²SCAN+rVV10": 1.94, "r²SCAN": 1.96, "rev-vdW-DF2": 1.98, "PBE0-D3(BJ)": 1.98}, {"member": "Si–O", "note": "It's over 3 bonds. M and X stay bonded at 3 of them. A doubt at one of them: The path's stretches weren't all joined by saddles' own descents, so it may have a further hump. The path's own end is only 0.05 eV under its top, so the way on to the products' lowest form may pass higher.", "r²SCAN+rVV10": 1.89, "r²SCAN": 1.93, "rev-vdW-DF2": 1.81, "PBE0-D3(BJ)": 1.91}], "agreement": {"margin": 0.1, "all methods": {"on_each_member's_sign": {"agree": 2, "disagree": 0}, "on_each_pair's_order": {"agree": 0, "disagree": 0, "too_close_to_tell": 1}}, "r²SCAN against r²SCAN+rVV10": {"on_each_member's_sign": {"agree": 2, "disagree": 0}, "on_each_pair's_order": {"agree": 0, "disagree": 0, "too_close_to_tell": 1}, "mean_difference": 0.03, "mean_absolute_difference_as_percent_of_the_mean_size": 1.6, "mean_absolute_difference_in_changes_between_members_as_percent_of_their_mean_size": null}, "rev-vdW-DF2 against r²SCAN+rVV10": {"on_each_member's_sign": {"agree": 2, "disagree": 0}, "on_each_pair's_order": {"agree": 0, "disagree": 0, "too_close_to_tell": 1}, "mean_difference": -0.02, "mean_absolute_difference_as_percent_of_the_mean_size": 3.1, "mean_absolute_difference_in_changes_between_members_as_percent_of_their_mean_size": null}, "PBE0-D3(BJ) against r²SCAN+rVV10": {"on_each_member's_sign": {"agree": 2, "disagree": 0}, "on_each_pair's_order": {"agree": 0, "disagree": 0, "too_close_to_tell": 1}, "mean_difference": 0.03, "mean_absolute_difference_as_percent_of_the_mean_size": 1.6, "mean_absolute_difference_in_changes_between_members_as_percent_of_their_mean_size": null}}}, {"quantity": "a typical energy of reaction, in eV", "methods_and_checks": ["Plane-wave PAW DFT in VASP 6.6.1, at Γ, in periodic amorphous cells with no surface, which a learned potential quenched or annealed and DFT relaxed. The learned potential PET-MAD searched the bonds, and r²SCAN+rVV10 repeated a few. The other methods are single points at its structures. A molecule H–Y splits across a bond M–X, to give M–Y and X–H. It reacts, with no second one to help it, and energies have no zero-point term. A top is a path's highest saddle, and its barrier counts from the lowest minimum found before it, inside the film. A lowest value is among the few bonds that DFT repeated, and a typical one is a mean over about three near the potential's median. Energies over the free gas include the strain of making room in a cell of fixed volume, which a surface would spare, and which can outweigh the bonds' own energies in a dense film or for a large molecule. At a metal, Y usually ends among several cations, of which M is only one and needn't be the nearest, so a film's different bonds can give much the same products. In a silicate X may have no second Si, so that the reaction there cuts no bridge between two Si. These reactions missed our thin check against measurements: the lowest energies of reaction were about 1.1 eV (530%) too low, the measured ones lay between our lowest and typical ones, and one of three orders was wrong. In small molecules all four functionals put such tops about 0.2 eV (15%) under CCSD(T)'s, so their agreement doesn't bound the error. A typical value is also unsure by about 0.2 eV (11 to 27%), from the choice of bonds. In films with a metal, a harder search moved values by up to 0.4 eV (about half their size), and a large molecule's typical ones by far more."], "members": [{"member": "Si–C", "note": "It's over 3 bonds.", "r²SCAN+rVV10": 0.21, "r²SCAN": 0.47, "rev-vdW-DF2": 0.35, "PBE0-D3(BJ)": 0.25}, {"member": "Si–O", "note": "It's over 3 bonds. M and X stay bonded at 3 of them.", "r²SCAN+rVV10": 1.09, "r²SCAN": 1.36, "rev-vdW-DF2": 1.1, "PBE0-D3(BJ)": 1.09}], "agreement": {"margin": 0.1, "all methods": {"on_each_member's_sign": {"agree": 2, "disagree": 0}, "on_each_pair's_order": {"agree": 1, "disagree": 0}}, "r²SCAN against r²SCAN+rVV10": {"on_each_member's_sign": {"agree": 2, "disagree": 0}, "on_each_pair's_order": {"agree": 1, "disagree": 0}, "mean_difference": 0.265, "mean_absolute_difference_as_percent_of_the_mean_size": 40.8, "mean_absolute_difference_in_changes_between_members_as_percent_of_their_mean_size": 1.1}, "rev-vdW-DF2 against r²SCAN+rVV10": {"on_each_member's_sign": {"agree": 2, "disagree": 0}, "on_each_pair's_order": {"agree": 1, "disagree": 0}, "mean_difference": 0.075, "mean_absolute_difference_as_percent_of_the_mean_size": 11.5, "mean_absolute_difference_in_changes_between_members_as_percent_of_their_mean_size": 14.8}, "PBE0-D3(BJ) against r²SCAN+rVV10": {"on_each_member's_sign": {"agree": 2, "disagree": 0}, "on_each_pair's_order": {"agree": 1, "disagree": 0}, "mean_difference": 0.02, "mean_absolute_difference_as_percent_of_the_mean_size": 3.1, "mean_absolute_difference_in_changes_between_members_as_percent_of_their_mean_size": 4.5}}}]}